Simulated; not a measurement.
{"formula": "Rb2CeCl6", "space_group": "P-3m1", "property": "effective masses", "method": {"name": "r²SCAN+rVV10 without spin–orbit coupling or phonons, as the bare bands' conductivity masses, averaged over each edge's carriers at 300 K", "program": "The DFT code and BoltzTraP2 26.3.1"}, "notes": ["A carrier's mass is the harmonic mean over directions.", "The distance to the next band is the least at one k-point, among the states within 0.1 eV of the edge.", "A density-of-states mass gives the effective density of states at 300 K, and can lie under the conductivity mass where a band isn't parabolic.", "Values are capped at 50 mₑ. A heavier mass is only rough, and the interpolation's noise can make it far too light.", "The remaining notes are on the crystal's structure and ground state.", "The gap of a halide in r²SCAN+rVV10 is typically 25 to 35% too narrow, by our tests."], "caution": "Some of these results are doubtful; see the notes after them.", "values": {"electron_mass_mₑ": "over 50", "electron_masses_by_direction_mₑ": {"in the ab plane": "over 50", "along c": "over 50"}, "electron_density_of_states_mass_mₑ": 39, "effective_density_of_conduction_states_at_300_K_per_cm3": 6.2e+21, "conduction_bottom_at": "A", "distance_to_the_next_conduction_band_eV": 0.16, "hole_mass_mₑ": 2.9, "hole_masses_by_direction_mₑ": {"in the ab plane": 3.4, "along c": 2.3}, "hole_density_of_states_mass_mₑ": 4.9, "effective_density_of_valence_states_at_300_K_per_cm3": 2.7e+20, "valence_top_at": "Γ", "distance_to_the_next_valence_band_eV": 0.03}, "structure": {"cell": {"a": 7.294, "c": 5.793}, "sites": [["Rb", "2d", "1/3", "2/3", 0.2586], ["Ce", "1a", 0, 0, 0], ["Cl", "6i", 0.1732, 0.8268, 0.7527]], "relaxed_in": "r²SCAN+rVV10", "starting_structure": "a calculated one, made by putting other elements into a structure from the Materials Project or the Crystallography Open Database and relaxing it with the learned potential PET-OMat"}, "ground_state": {"method": "r²SCAN+rVV10", "program": "dft", "energy_above_hull_meV_per_atom": 0, "magnetic_order": "none"}, "notes_on_the_results": {"notes": ["The conduction band comes within 0.02 eV of its bottom at Γ too.", "Electrons, whose edge lies at A: 19000 mₑ in the ab plane and 710 along c, with a harmonic mean of 2000. Their band comes within 0.02 eV of that edge at Γ, where the gap counts as direct. Their density-of-states mass, with all bands and valleys, is 39.2 mₑ. At the edge's own wavevector, the next band lies 0.21 eV higher. Among the states within 0.1 eV of the edge, that vertical distance falls to about 0.16 eV.", "With spin–orbit coupling the conduction bottom is at M, so the electrons' masses may differ from these.", "The gap of these bands, 1.79 eV, is well under HSE06's with spin–orbit coupling, 3.05, so their edges may be other states than the real ones, or have other shapes.", "The conduction band may be cerium's 4f, which r²SCAN misplaces."], "on_the_method": {"known_error": "We have no test on bands as narrow as its electrons', whose masses depend strongly on the functional, and whose real carriers often hop as small polarons."}}, "run_times": {"this_property": ["r²SCAN+rVV10 single point with band energies, 2 runs (9 atoms, 48 k-points): 12 s (bands at 1 k-point) and 16 s (bands at 31 k-points) on 4 vCPUs (Intel Xeon).", "r²SCAN+rVV10 single point with band energies, 4 runs (9 atoms, 48 k-points): from 9 s (bands at 207 k-points) to 22 s (bands at 320 k-points) on 16 vCPUs (Intel Xeon), summing to 52 s.", "BoltzTraP2, band interpolation and Boltzmann transport (9 atoms, 14 bands, 364 irreducible k-points): 6 s on 4 vCPUs (Intel Xeon).", "Together these used 16 vCPU-minutes."]}}